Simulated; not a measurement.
{"formula": "TlS3Br", "space_group": "P-1", "property": "electric field gradients and quadrupole couplings", "method": {"name": "r²SCAN+rVV10", "program": "dft", "known_error": "In our tests on 74 crystals, 83 quadrupole couplings of various elements lay typically 10% from the measured ones, and within 25% four times in five, though small ones can be far off."}, "notes": ["The gradients are for atoms at rest. Vzz is the tensor's principal value of largest size. A coupling is the size of eQVzz/h, for the isotope's tabulated quadrupole moment Q (Stone, IAEA, INDC(NDS)-0833, 2021). A site's number counts its element's sites in the structure's order.", "Spin–orbit coupling is left out, which can move the gradients at and beside Tl. In our tests it moved some heavy elements' by next to nothing, and Bi's in Bi₂Se₃ by over half.", "We haven't compared a gradient at Tl with measurement, so the known error doesn't cover it.", "The remaining notes are on the crystal's structure and ground state.", "Without spin–orbit coupling, the gap in r²SCAN+rVV10 of a halide of Tl or Pb is typically about 10% too narrow."], "caution": "The crystal's structure or ground state is in some doubt; see the notes after the results.", "structure": {"cell": {"a": 4.392, "b": 4.667, "c": 14.084, "alpha": 95.44, "beta": 82.48, "gamma": 90.75}, "sites": [["Tl", "2i", 0.2984, 0.2124, 0.3699], ["S", "2i", 0.2335, 0.6535, 0.0796], ["S", "2i", 0.1201, 1.0691, 0.8637], ["S", "2i", 0.5232, 0.6634, 0.1846], ["Br", "2i", 0.2099, 0.2734, 0.5935]], "relaxed_in": "r²SCAN+rVV10", "starting_structure": "a calculated one from the Alexandria database"}, "values": {"sites": {"Tl": {"Vzz_1e21_V_per_m2": 2.5, "asymmetry": 0.76}, "S1": {"Vzz_1e21_V_per_m2": -26.5, "asymmetry": 0.53, "isotope": "33S", "quadrupole_coupling_size_MHz": 44.5, "highest_NQR_line_MHz": 23.3}, "S2": {"Vzz_1e21_V_per_m2": -27.4, "asymmetry": 0.51, "isotope": "33S", "quadrupole_coupling_size_MHz": 46.0, "highest_NQR_line_MHz": 24.0}, "S3": {"Vzz_1e21_V_per_m2": -26.8, "asymmetry": 0.51, "isotope": "33S", "quadrupole_coupling_size_MHz": 44.9, "highest_NQR_line_MHz": 23.4}, "Br": {"Vzz_1e21_V_per_m2": -1.21, "asymmetry": 0.72, "Vzz_axis": "at 73° to its shortest bond (to Tl)", "isotope": "79Br", "quadrupole_coupling_size_MHz": 9.01, "highest_NQR_line_MHz": 4.87}}}, "ground_state": {"method": "r²SCAN+rVV10", "program": "dft", "energy_above_hull_meV_per_atom": 35, "magnetic_order": "none"}, "notes_on_the_results": {"notes": ["By Löwdin's projections, Br's p orbital along the axis of Vzz holds 1.79 electrons, and the two across it 1.79 each on average. These counts move charge from anions to cations, so they compare only between sites with like neighbours, and to about 0.03 electron. In our tests an imbalance of under 0.2 electron followed the gradient poorly.", "The remaining notes are on the crystal's structure and ground state.", "The crystal's relaxation moved far from the starting structure."]}, "run_times": {"this_property": ["r²SCAN+rVV10 single point with electric field gradients (10 atoms, 160 k-points): 13 s on 16 vCPUs (Intel Xeon).", "r²SCAN+rVV10 single point (10 atoms, 160 k-points): 13 s on 16 vCPUs (Intel Xeon).", "Together these used 6.9 vCPU-minutes."]}}